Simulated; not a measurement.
{"formula": "Fe2B2O5", "space_group": "P-1", "property": "the band gap in LAK, TASK, mTASK or HLE17, semilocal stand-ins for a hybrid", "method": {"name": "a meta-GGA made for gaps, starting from the crystal as relaxed in r²SCAN+U (U = 2.5 eV on Fe)", "program": "VASP 6.6.1", "settings": {"functional": "LAK"}, "run_in": "LAK", "in_general": "Each meta-GGA is self-consistent on the ground state's structure and magnetic order, without spin–orbit coupling. Against measured gaps, our mean signed errors for s–p semiconductors and for insulators over 4.5 eV were: TASK +0.1 and −0.5 eV, mTASK +0.4 and +0.5, LAK −0.2 and −2.4, HLE17 −0.3 and −1.7, and r²SCAN −0.6 and −2.5. All were low for oxides with empty d shells, and TASK averaged −0.7 in oxides and fluorides. VASP gives the levels, and our own scripts find the band edges. Any check in GPAW calls Libxc through a wrapper of our own for LAK and HLE17, and makes some of its PAW files afresh."}, "structure": {"cell": {"a": 3.265, "b": 6.134, "c": 9.395, "alpha": 104.11, "beta": 90.67, "gamma": 91.83}, "sites": [["Fe", "2i", 0.2373, 0.3636, 0.101], ["Fe", "2i", 0.2652, 0.7908, 0.6373], ["B", "2i", 0.3038, 0.3204, 0.6454], ["B", "2i", 0.3349, 0.8748, 0.1692], ["O", "2i", 0.2139, 0.0866, 0.1792], ["O", "2i", 0.2355, 0.2728, 0.4994], ["O", "2i", 0.2556, 0.5255, 0.7387], ["O", "2i", 0.262, 0.6904, 0.0571], ["O", "2i", 0.4408, 0.1419, 0.7032]], "relaxed_in": "r²SCAN+U (U = 2.5 eV on Fe)", "starting_structure": "a calculated one from the Materials Project"}, "values": {"band_gap_in_LAK_in_eV": 0.91, "excess_of_the_least_direct_gap_over_the_band_gap_in_LAK_in_eV": 0.01}, "notes_on_the_results": {"notes": ["Band gap in LAK, by VASP, on the structure and in the magnetic order that r²SCAN+U gave: 0.91 eV, indirect. The least direct gap is 0.92 eV. That is in the zone of the magnetic cell, which is twice as large as the crystal's primitive cell and folds its bands. It has no U, but was started by a run in r²SCAN with one, in the ground state's filling of the d orbitals, and kept that filling.", "Band gap in r²SCAN+U itself, by our DFT code in the ground state: 2.87 eV, indirect.", "Moments within atomic spheres in LAK: Fe 3.42 μB (r²SCAN+U has 3.43)."]}, "run_times": {"this_calculation": ["VASP, LAK ground state and band-edge search, including its r²SCAN+U start (36 atoms, 32 k-points, spin-polarised): 2.3 h on 16 vCPUs (Intel Xeon)."]}}